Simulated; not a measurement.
{"formula": "In3AsTe3", "space_group": "Cm", "property": "Seebeck coefficient against doping and temperature", "of": {"carriers": "holes"}, "method": {"name": "Boltzmann equation at a constant relaxation time, on HSE06's bands with spin–orbit coupling, as our own script fitted them to its levels and r²SCAN's", "program": "The DFT code and BoltzTraP2 26.3.1", "known_error": "In our tests on five undoped semimetals at 300 K, it had the wrong sign in two, and missed the measured coefficients by 8 to 79 μV/K, while it gave another, Fe₂VAl, a false gap of about 1 eV. In later tests with the DFT code on ScAs and WSi₂, whose bands overlap by over 1 eV, it had the right signs, and missed their small coefficients by up to 7 μV/K. In our tests on 16 doped crystals with gaps under 1 eV in r²SCAN, it missed 66 measured coefficients by 20 μV/K in the median, and nine in ten by under 70."}, "notes": ["BoltzTraP2 interpolated the bands from 260 k-points that symmetry leaves distinct, and misses further points near the edges by about 1 meV.", "The undoped values hang on the gap, and the coefficient above all on the assumption that electrons and holes have the same relaxation time. At 300 K they hold only for a perfect crystal, since a real one's defects can outnumber so few carriers.", "Each mass is that of one parabolic band with as many holes and the same conductivity or Seebeck coefficient. Those are of the holes alone, and count the undoped crystal's own among them.", "While one sign of carrier conducts, the coefficient depends on how the relaxation time changes with energy, and not on its length. The second set of values has scattering in proportion to the density of states, which in doped crystals missed measurements by more, nearly always falling short, and sometimes had the wrong sign.", "The highest power factor is sought among the dopings of 10¹⁷ to 10²¹ per cm³ that give the coefficient the carriers' own sign, and leave the Fermi level within 0.5 eV of the gap.", "Doping only moves the Fermi level in the static crystal's bands, which is crude at 10²¹ per cm³. Phonon drag and polarons are left out, and whether the crystal can be so doped or so heated isn't calculated.", "The remaining notes are on the crystal's structure and ground state.", "The ground state's two gaps alone don't show whether spin–orbit coupling has inverted the bands."], "caution": "Some of these results are doubtful; see the notes after them.", "values": {"net_doping_per_cm3": [1e+18, 1e+19, 1e+20, 1e+21], "seebeck_coefficient_microvolt_per_K": {"300 K": [426, 243, 112, 23], "600 K": [312, 359, 186, 45], "900 K": [-106, 287, 230, 66]}, "seebeck_coefficient_with_scattering_by_density_of_states_microvolt_per_K": {"300 K": [314, 135, 35, 17], "600 K": [-320, 194, 99, 31], "900 K": [-231, -230, 116, 46]}, "seebeck_coefficient_by_axis_microvolt_per_K": {"best conducting": {"300 K": [428, 244, 113, 26], "600 K": [420, 364, 189, 49], "900 K": [31, 353, 235, 69]}, "second": {"300 K": [428, 245, 108, 10], "600 K": [169, 347, 174, 21], "900 K": [-211, 172, 210, 40]}, "third": {"300 K": [387, 212, 103, 18], "600 K": [-213, 316, 178, 39], "900 K": [-276, -108, 216, 82]}}, "conductivity_over_relaxation_time_1e18_per_ohm_m_s": {"300 K": [0.075, 0.7, 5.3, 29], "600 K": [0.071, 0.51, 4.5, 27], "900 K": [0.41, 0.5, 3.8, 26]}, "conductivity_over_relaxation_time_by_axis_1e18_per_ohm_m_s": {"best conducting": {"300 K": [0.18, 1.6, 12, 73], "600 K": [0.15, 1.2, 11, 69], "900 K": [0.6, 1.1, 9.3, 65]}, "second": {"300 K": [0.041, 0.38, 2.9, 12], "600 K": [0.045, 0.27, 2.3, 11], "900 K": [0.37, 0.29, 1.9, 9.8]}, "third": {"300 K": [0.0091, 0.077, 0.46, 2.6], "600 K": [0.019, 0.05, 0.39, 2.3], "900 K": [0.25, 0.1, 0.34, 2.2]}}, "undoped_seebeck_coefficient_microvolt_per_K": {"300 K": -368, "600 K": -211, "900 K": -157}, "undoped_seebeck_coefficient_with_scattering_by_density_of_states_microvolt_per_K": {"300 K": -633, "600 K": -319, "900 K": -215}, "undoped_seebeck_coefficient_by_axis_microvolt_per_K": {"best conducting": {"300 K": -152, "600 K": -77, "900 K": -48}, "second": {"300 K": -501, "600 K": -298, "900 K": -234}, "third": {"300 K": -655, "600 K": -364, "900 K": -268}}, "undoped_conductivity_over_relaxation_time_1e18_per_ohm_m_s": {"300 K": 0.00067, "600 K": 0.078, "900 K": 0.47}, "undoped_conductivity_over_relaxation_time_by_axis_1e18_per_ohm_m_s": {"best conducting": {"300 K": 0.00097, "600 K": 0.11, "900 K": 0.64}, "second": {"300 K": 0.00058, "600 K": 0.071, "900 K": 0.45}, "third": {"300 K": 0.00047, "600 K": 0.054, "900 K": 0.32}}, "undoped_carriers_of_each_sign_per_cm3": {"300 K": 1800000000000000.0, "600 K": 2.6e+17, "900 K": 1.8e+18}, "fermi_level_below_the_valence_band_top_eV": {"300 K": [-0.06, 0.01, 0.1, 0.32], "600 K": [-0.19, -0.07, 0.06, 0.32], "900 K": [-0.29, -0.18, 0.01, 0.31]}, "conductivity_mass_in_electron_masses": {"300 K": [0.38, 0.4, 0.54, 0.97], "600 K": [0.54, 0.55, 0.63, 1.0], "900 K": [0.68, 0.69, 0.74, 1.1]}, "seebeck_mass_in_electron_masses": {"300 K": [0.59, 0.64, 0.89, 0.78], "600 K": [0.82, 0.84, 0.91, 0.76], "900 K": [0.88, 0.89, 0.9, 0.75]}, "highest_power_factor_over_relaxation_time_1e10_W_per_m_K2_s": {"300 K": 6.6, "600 K": 16, "900 K": 23}, "doping_at_that_power_factor_per_cm3": {"300 K": 1e+20, "600 K": 2e+20, "900 K": 2e+20}, "seebeck_coefficient_at_that_power_factor_microvolt_per_K": {"300 K": 107, "600 K": 150, "900 K": 167}, "gap_of_these_bands_eV": 0.37}, "structure": {"cell": {"a": 14.467, "b": 4.343, "c": 7.574, "beta": 99.51}, "sites": [["In", "2a", 0, 0, 0], ["In", "2a", 0.2426, 0, 0.774], ["In", "2a", 0.4942, 0, 0.5207], ["As", "2a", 0.4293, 0, 0.8245], ["Te", "2a", 0.1902, 0, 0.1027], ["Te", "2a", 0.6894, 0, 0.5347], ["Te", "2a", 0.9116, 0, 0.3126]], "relaxed_in": "r²SCAN+rVV10", "starting_structure": "a calculated one, made by putting other elements into a structure from the Materials Project or the Crystallography Open Database and relaxing it with the learned potential PET-OMat"}, "ground_state": {"method": "r²SCAN+rVV10", "program": "dft", "energy_above_hull_meV_per_atom": 9, "magnetic_order": "none"}, "notes_on_the_results": {"notes": ["The bands are r²SCAN's, corrected by a fit to HSE06's own levels at 60 k-points. Near the edges the fit misses a point that is left out of it by about 8 meV, on average.", "The bands have a gap of 0.37 eV, against a gap of 0.08 eV in r²SCAN with spin–orbit coupling. HSE06 was made self-consistent on a thin k-mesh, which can widen a narrow gap by about 0.05 eV.", "Within 0.3 eV of their top, the valence bands have maxima at Γ (one valley).", "The undoped crystal's own electrons and holes change the coefficient by 10 μV/K or more up to 10¹⁸ per cm³ at 600 K and up to 10¹⁹ at 900 K, and the second set's often at heavier doping and lower temperature too. Those values, of which some even have their sign reversed, hang on the gap, and on giving electrons and holes the same relaxation time.", "The values without an axis are for grains of all orientations side by side. In so low a symmetry the axes are the conductivity's principal ones, which are found anew at each doping and temperature. It can conduct under 5% as well along the third as it does at best, so the coefficient there is of little use, and a few carriers of the other sign can set it.", "The remaining notes are on the crystal's structure and ground state.", "In r²SCAN+rVV10, a gap as narrow as this crystal's is often half the real one, or less."]}, "run_times": {"this_property": ["r²SCAN single point, 2 runs (7 atoms): 5 s (48 k-points) and 30 s (160 k-points) on 4 vCPUs.", "r²SCAN single point with band energies, 3 runs (7 atoms, 96 k-points): from 11 s (bands at 5 k-points) to 34 s (bands at 141 k-points) on 4 vCPUs, summing to 72 s.", "r²SCAN+SOC single point with band energies, 7 runs (7 atoms, 80 k-points): from 19 s (bands at 7 k-points) to 63 s (bands at 113 k-points) on 16 vCPUs (AMD EPYC), summing to 4.0 min.", "Gaussian-process model of a hybrid's correction to the bands, 4 runs: 1 s each on 4 vCPUs, summing to 4 s.", "HSE06+SOC single point with band energies, 3 runs (7 atoms, 16 k-points, light settings): from 3.6 min (bands at 16 k-points) to 4.1 min (bands at 21 k-points) on 16 vCPUs (AMD EPYC), summing to 12 min.", "BoltzTraP2, band interpolation and Boltzmann transport (7 atoms, 12 bands, 260 irreducible k-points): 14 s on 4 vCPUs (Intel Xeon).", "BoltzTraP2, band interpolation and search for valleys (7 atoms, 12 bands, 260 irreducible k-points): 9 s on 4 vCPUs (Intel Xeon).", "Together these used 4.3 vCPU-hours."]}}